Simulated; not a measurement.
{"formula": "SbAsO3", "space_group": "P2_1/c", "property": "point defect", "of": {"defect": "Te on Sb's site"}, "method": {"name": "r²SCAN+rVV10 supercell at one k-point, searched from several starting structures in PBEsol, relaxed in VASP, given its energies by single points in our DFT code, corrected for its size, and set against HSE06's band edges", "program": "VASP 6.6.1 for the supercells' structures, with our DFT code for their energies, our DFT code for the band edges and the permittivity, and pydefect 0.10.1 for the correction", "known_error": "Twenty donors' levels were 0.15 eV from measured ones on average, but the seven deeper than 0.1 eV were 0.4 off and the worst 1.4; formation energies were 0.5 eV off for Schottky and Frenkel pairs, nearly all in halides, and a like calculation of neutral oxygen vacancies was 0.8 eV off. All those tests but the oxygen vacancies' had VASP's energies for the supercells, and not our DFT code's. The cells weren't relaxed again in our DFT code, which would usually change the energies only slightly. A capture's relaxation and emission peak are more sensitive to that."}, "notes": ["Charges from +1 to −3 were calculated, in a supercell of 80 atoms whose images lie 10.2 Å apart. There, at one mean-value k-point, away from Γ, VASP relaxed 17 defect structures with PBEsol, and then, with r²SCAN+rVV10, the best at each charge that the defect held. A relaxation stops, often at its first step in the second functional, once it is predicted to gain under 4 meV more in the first or 8 meV in the second, and that gain is counted. One that runs out of steps may have up to 50 meV left. The size correction (after Kumagai and Oba) uses a static permittivity of 7.3 to 11.3 by axis.", "The remaining notes are on the crystal's structure and ground state.", "The gap in r²SCAN+rVV10 is typically 20 to 30% too narrow, by our tests."], "caution": "Some of these results are doubtful; see the notes after them.", "structure": {"cell": {"a": 4.553, "b": 13, "c": 6.735, "beta": 127.26}, "sites": [["Sb", "4e", 0.1846, 0.1444, 0.1772], ["As", "4e", 0.2801, 0.094, 0.7442], ["O", "4e", 0.0162, 0.5935, 0.6658], ["O", "4e", 0.1369, 0.2102, 0.5687], ["O", "4e", 0.3452, 0.6396, 0.4526]], "relaxed_in": "r²SCAN+rVV10", "starting_structure": "a measured one from the Crystallography Open Database"}, "values": {"host_band_gap_eV": 4.5, "stable_charges": [1, -1, -3], "transition_levels": [{"charges": "+1/-1", "above_valence_band_eV": 2.92, "below_conduction_band_eV": 1.58}, {"charges": "-1/-3", "above_valence_band_eV": 3.49, "below_conduction_band_eV": 1.01}], "formation_energy_with_fermi_level_at_valence_band_top_eV": {"+1": -0.98, "0": 2.11, "-1": 4.86, "-2": 8.66, "-3": 11.84}, "formation_energy_with_fermi_level_in_mid_gap_eV": 1.27, "growth_for_these_energies": {"favours_the_defect": "most", "chemical_potentials_from_elements_at_0_K_eV": {"Te": 0.0, "Sb": -0.68}, "in_equilibrium_with": ["elemental Te", "solid As₂O₃ from the Materials Project", "solid SbO₂ from the Materials Project"]}, "capture_of_a_carrier": {"charge_before": -1, "captures": "hole", "zero_phonon_line_eV": 2.75, "relaxation_energy_eV": 0.94, "mean_phonon_energy_meV": 45, "huang_rhys_factor": null, "classical_barrier_to_nonradiative_capture_eV": null, "emission_peak_if_radiative_eV": 1.81, "emission_width_at_300_K_eV": 0.58}}, "ground_state": {"method": "r²SCAN+rVV10", "program": "our DFT code", "energy_above_hull_meV_per_atom": 0, "magnetic_order": "none"}, "notes_on_the_results": {"notes": ["Aligned by the mean electrostatic potential, HSE06's valence-band top lies 0.44 eV below r²SCAN+rVV10's, and its conduction-band bottom 0.31 eV above r²SCAN+rVV10's, whose gap is 3.76 eV with the supercell's settings. These values leave out spin–orbit coupling, which narrows the ground state's gap by 0.03 eV. Unless it is said below, a deep level stays put while those edges move, so its depth changes by that edge's shift.", "The formation energies and levels are from single points in our DFT code with r²SCAN+rVV10, at the same k-point, on the structures that VASP relaxed: the perfect cell's and the defect's at charges of +1, 0, −1, −2 and −3. The elements' energies are our DFT code's too, as the chemical potentials are. The structures, the spins, the orbitals that decide which states count and the relaxation that follows a capture are VASP's. So are r²SCAN's own gap and band edges above, and the energy by which the perfect crystal traps a carrier, which therefore compares only roughly with the energies here.", "The level (+1/−1) takes more than one electron at once (negative U), and there the charge 0 lies 0.17 eV higher. The level (−1/−3) takes more than one electron at once (negative U), and there the charge −2 lies 0.32 eV higher.", "At a charge of +1, it has 3 O at 1.91 Å, where Sb had 3 O at 2.00 Å. At a charge of −1, it has 3 O at 2.02 to 2.46 Å, where Sb had 3 O at 2.00 Å (of which 1 O is now 3.07 Å away), and lies 0.3 Å off the site, and one O atom has moved 0.9 Å away from the defect's site. At a charge of −3, it has 1 O at 2.07 Å, where Sb had 3 O at 2.00 Å (of which 2 O are now 3.06 to 3.45 Å away), and lies 0.7 Å off the site, and one O atom has moved 2.2 Å away from the defect's site.", "At a charge of −1 the defect can capture a hole from the valence-band top, which frees 2.75 eV. The atoms then move, by 4.8 amu^½ Å in mass-weighted distance, and give 0.94 eV to phonons, so the emission peaks at 1.81 eV. Of that relaxation, 0.22 eV is the correction for the cell's size, mostly for the ions' polarisation beyond it. The motion and its forces are only those within the cell. By the forces that set off that motion, the phonons' mean energy is 45 meV. That makes the band 0.49 eV wide at half its height in the cold, and 0.58 eV at 300 K. The classical barrier to capture and the Huang–Rhys factor are too sensitive to the small forces that were left on the initial structure to be given. Any error in HSE06's gap passes into these energies. This capture is at the level (0/−1), 2.75 eV above the valence-band top and 1.75 eV below the conduction-band bottom. That isn't among the levels above, since the state at a charge of 0 misses being stable by 0.17 eV where it comes nearest. In that state, with one unpaired electron and 57% of the atoms' spin on one Te, it has 2 O at 1.95 to 1.99 Å, where Sb had 3 O at 2.00 Å (of which 1 O is now 2.43 Å away). Stiff modes rule the phonons' mean energy, so a Huang–Rhys factor made from it would be a lower bound. The hole is taken from its band's edge, though by this method it first traps itself in this crystal, by 0.41 eV, which would lower the zero-phonon line by as much. In our tests in GaN, this method's emission peaks were 0.15 to 0.9 eV too low.", "O₂ is taken as no richer than at 1000 K and 1 bar, and all else is at 0 K. With the Fermi level less than 0.98 eV above the valence-band top, or less than 0.55 eV below the conduction-band bottom, its energy is below zero, so it would form until it had pushed the Fermi level back.", "Only the nearest neighbours are listed, so longer bonds may be left out. HSE06 often makes so wide a gap too narrow, by a few tenths of an eV or, in the widest, by over 2 eV, so levels may lie further from one edge or both than is given, and one just inside the true gap may be missed. The edges' error also passes into the formation energies of charged states, and of those with a shallow or localised carrier."]}, "run_times": {"this_property": ["Our DFT code, r²SCAN single point (20 atoms, 30 k-points): 13 s on 4 vCPUs (AMD EPYC).", "Our DFT code, r²SCAN single point (20 atoms, 112 k-points): 9 s on 16 vCPUs (AMD EPYC).", "Our DFT code, r²SCAN single point with band energies, 2 runs (20 atoms, 30 k-points): 9 s (bands at 48 k-points) and 10 s (bands at 83 k-points) on 16 vCPUs (AMD EPYC).", "Our DFT code, r²SCAN single point with band energies, 2 runs (20 atoms): 17 s (30 k-points, bands at 20 k-points) and 18 s (72 k-points, bands at 4 k-points) on 4 vCPUs (AMD EPYC).", "Our DFT code, HSE06 single point with band energies (20 atoms, 16 k-points, bands at 3 k-points): 73 s on 16 vCPUs (AMD EPYC).", "Our DFT code, r²SCAN DFPT Γ-point phonons, permittivity and Born charges with their ground state (20 atoms, 30 k-points, further k-points of its own for the field's response): 62 s on 16 vCPUs (AMD EPYC).", "pydefect, finite-size charge corrections, 19 runs: 2 to 3 s each on 4 vCPUs, summing to 41 s.", "Our DFT code, r²SCAN+rVV10 single point, 6 runs (80 atoms, 1 k-point): from 36 s to 1.7 min (spin-polarised, charged cell) on 4 vCPUs (Intel Xeon), summing to 5.9 min.", "Our DFT code, r²SCAN+rVV10 single point with band energies (20 atoms, 72 k-points, bands at 4 k-points): 33 s on 4 vCPUs (Intel Xeon).", "Its runs, timed or not, include those on the perfect crystal, and any on an element, but not those behind its hull of competing phases."]}}